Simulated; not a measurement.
{"formula": "Ca2TaVO6", "space_group": "P2_1/c", "property": "relaxed structure and formation energy", "method": {"name": "r²SCAN+U (U = 1 eV on V)", "program": "dft", "known_error": "On oxides and halides with a U in our tests, it missed measured formation enthalpies by 0.03 eV per atom and volumes by 1% on average. Its competing phases and elements may have used any of our builds. Put on one zero, their energies agreed within 0.13 meV per atom in nine of ten, but about one magnetic run in fifty ended in another state."}, "notes": ["A learned potential took the relaxation's first steps, and DFT finished it. No distortion of lower symmetry was looked for, except any that an order of spins or orbitals brings, so the crystal may be unstable against one.", "The values with spin–orbit coupling rest on a further run, with no atom moved and the spins started along c. All the others leave it out.", "The hull is built from a list of measured and predicted phases of these elements, in the same method. Most of those were relaxed by a learned potential and then loosely by DFT, which in a few left the potential's cell as it was.", "The energies of the metals with a U, and of O₂, F₂ and Cl₂, each have a shift that is fitted to measured formation enthalpies.", "A label such as O1 counts that element's sites, in the structure's order.", "The formation energy is relative to fcc Ca, bcc Ta, V's fitted energy and O₂'s fitted energy.", "Its gap is called direct or indirect in the zone of the magnetic cell, which is twice as large as the crystal's primitive cell and folds its bands.", "In our tests on oxides, the gap in r²SCAN with a U missed measured ones by 0.5 eV on average, and was about as often too wide as too narrow.", "r²SCAN+U can choose the wrong magnetic order, or give one to a crystal that really has none."], "caution": "Some of these results are doubtful; see the notes after them.", "structure": {"cell": {"a": 5.443, "b": 5.566, "c": 9.422, "beta": 125.26}, "sites": [["Ca", "4e", 0.2629, 0.0476, 0.7509], ["Ta", "2a", 0, 0, 0], ["V", "2d", 0.5, 0, 0.5], ["O", "4e", 0.1625, 0.0257, 0.25], ["O", "4e", 0.2476, 0.7129, 0.0484], ["O", "4e", 0.3382, 0.2066, 0.0443]], "relaxed_in": "r²SCAN+U (U = 1 eV on V)", "before_relaxation": {"source": "a calculated one from the Alexandria database", "space_group": "P2_1/c", "cell": {"a": 5.477, "b": 5.633, "c": 9.537, "beta": 124.86}, "sites": [["Ca", "4e", 0.2637, 0.0495, 0.7511], ["Ta", "2a", 0, 0, 0], ["V", "2d", 0.5, 0, 0.5], ["O", "4e", 0.1565, 0.0269, 0.2474], ["O", "4e", 0.249, 0.7113, 0.0489], ["O", "4e", 0.339, 0.2037, 0.0456]]}}, "values": {"formation_energy_eV_per_atom": -3.241, "energy_above_hull_meV_per_atom": 0, "band_gap_eV": 1.27, "gap_is_direct": false, "least_direct_gap_eV": 1.35, "density_g_per_cm3": 5.81, "volume_Å3_per_atom": 11.66, "magnetic_order": "antiferromagnetic", "kind_of_order_is_decided_in_this_method": true, "net_moment_μB_per_formula_unit": 0.0, "formation_energy_with_spin_orbit_eV_per_atom": -3.24, "band_gap_with_spin_orbit_eV": 1.26, "dimensions_of_bonding": 3, "is_polar": false, "nearest_neighbours_Å": {"Ta–O": 1.97, "V–O": 1.99, "Ca–O": 2.35}, "neighbours": {"Ca": "8 O at 2.35 to 2.73 Å [2 more O at 3.16 to 3.24 Å]", "Ta": "6 O (2 at 1.97, 2 at 1.99 and 2 at 2.00 Å) [TaO₆ octahedron]", "V": "6 O (2 at 1.99, 2 at 2.01 and 2 at 2.06 Å) [VO₆ octahedron]", "O1": "1 Ta at 1.99 Å, 1 V at 1.99 Å (Ta–O–V 151°) and 2 Ca at 2.35 and 2.44 Å", "O2": "1 Ta at 1.97 Å, 1 V at 2.06 Å (Ta–O–V 151°) and 3 Ca (1 at 2.36, 1 at 2.58 and 1 at 2.73 Å)", "O3": "1 Ta at 2.00 Å, 1 V at 2.01 Å (Ta–O–V 152°) and 3 Ca (1 at 2.37, 1 at 2.60 and 1 at 2.70 Å)"}, "shortest_distances_of_other_pairs_Å": {"Ca–V": 3.17, "Ca–Ta": 3.17, "Ca–Ca": 3.8, "Ta–V": 3.85}, "lowest_mixture_of_other_formulas": [{"formula": "Ca4Ta2O9", "space_group": "P2_1/c", "share_of_atoms": 0.375, "formation_energy_eV_per_atom": -3.431, "structure_is_from": "the Materials Project"}, {"formula": "CaV2O4", "space_group": "P2_1/c", "share_of_atoms": 0.35, "formation_energy_eV_per_atom": -2.81, "structure_is_from": "the Materials Project"}, {"formula": "Ca2Ta2O7", "space_group": "P2_1", "share_of_atoms": 0.275, "formation_energy_eV_per_atom": -3.422, "structure_is_by_analogy": true}], "energy_above_that_mixture_meV_per_atom": -30}, "notes_on_the_results": {"notes": ["Through its 8 O, Ca shares faces with 1 Ta and 1 V, edges with 4 Ca, 2 Ta and 2 V, and corners with 6 Ca, 1 Ta and 1 V. Through its 6 O, Ta shares faces with 2 Ca, edges with 4 Ca, and corners with 2 Ca and 6 V. Through its 6 O, V shares faces with 2 Ca, edges with 4 Ca, and corners with 2 Ca and 6 Ta.", "Another structure of this formula, one from the Materials Project in space group P2_1/m, lies 15 meV per atom above the crystal.", "The relaxed crystal is itself among the listed phases, one from Alexandria.", "Occupations of the d shells' natural orbitals, out of 1 for each spin, with U = 1 eV on V: V, majority 0.98, 0.97, 0.27, 0.22, 0.15 and minority 0.22, 0.20, 0.11, 0.08 × 2.", "The electrons with a U may settle in several states, and this is the lowest that a search found in this cell."]}, "run_times": {"relaxation_and_ground_state": ["The learned potential PET-OMat, first guess at the structure, which DFT may not use (20 atoms): 10 s on 4 vCPUs (AMD EPYC).", "r²SCAN+U single point, 7 runs (20 atoms): from 9 s (36 k-points, light settings) to 34 s (48 k-points, spin-polarised, light settings) on 4 vCPUs (AMD EPYC), summing to 2.8 min.", "r²SCAN+U single point, 12 runs (spin-polarised): from 13 s (20 atoms, 36 k-points, light settings) to 72 s (40 atoms, 96 k-points) on 16 vCPUs (AMD EPYC), summing to 5.6 min.", "r²SCAN+U search for the lowest filling of the orbitals (20 atoms, 12 k-points, spin-polarised, light settings): 7.0 min on 4 vCPUs (AMD EPYC).", "r²SCAN+U search for the lowest filling of the orbitals (40 atoms, 8 k-points, spin-polarised, light settings): 2.2 min on 16 vCPUs (AMD EPYC).", "r²SCAN+U relaxation (20 atoms, 90 k-points, spin-polarised, 7 steps): 39 s on 16 vCPUs (AMD EPYC).", "r²SCAN+U single point with band energies, 4 runs (40 atoms, spin-polarised): from 32 s (16 k-points, bands at 13 k-points) to 2.1 min (96 k-points, bands at 68 k-points) on 16 vCPUs (AMD EPYC), summing to 5.4 min.", "r²SCAN+U+SOC single point with band energies (40 atoms, 16 k-points, bands at 13 k-points): 6.0 min on 16 vCPUs (AMD EPYC).", "Together these used 6.0 vCPU-hours."]}}